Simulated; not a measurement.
{"material": "amorphous Dy₀.₇Y₀.₃O₁.₅ on 3C-SiC", "family": "amorphous insulators on silicon, germanium and other cubic channels", "design": {"channel": "3C-SiC", "host": "Dy", "guest": "Y", "share": 0.3, "nitrogen": 0}, "what": "one periodic stack of amorphous Dy₀.₇Y₀.₃O₁.₅ and 3C-SiC(001), with two interfaces", "formula": "Dy21Y9C60O65Si70", "method": "A stack is periodic, with two abrupt interfaces on 3C-SiC(001), and has no native oxide, interlayer, hydrogen or fixed charge. Both of the channel's faces end in Si. The insulator has just enough extra anions to take the electrons of the faces' cut bonds. The insulator was melted and quenched between the faces by the learned potential PET-MAD, with every mass set to 25 u, under restraints that keep the channel whole, its back bonds free of anions, the anions apart and the film unpolarised. Then r²SCAN relaxed it for up to about eight steps at one k-point, with the channel's inner planes held, and lined up the two sides by the potentials at their atoms. The insulator's edges are medians over 6 cells of the glass alone, which PET-MAD quenched and r²SCAN relaxed. They are from PBE0 with 1/ε∞ of exact exchange, in one snapshot of PET-MAD's zero-point and 300 K vibrations. The channel's edges are HSE06's at r²SCAN's lattice, with the valence edge raised as spin–orbit coupling raises r²SCAN's. The code is our DFT code, but for the channel's lattice and spin–orbit shift and the glass's ε∞, which are VASP's.", "check_against_measurements": {"summary": "This method failed its check, against internal photoemission from one group on 12 channels and photoemission from seven groups on silicon. Between channels, a change in the insulator's conduction edge over the channel's valence edge was 0.68 eV off (root mean square), where 0.5 was allowed and predicting no change gives 0.70. A change of insulator was 0.69 eV off for electrons, against 0.64, and 0.87 for holes, against 0.92. Without silica, both were about twice as far off as predicting no change. Against internal photoemission, the conduction edges of insulators other than silica lay 0.5 eV too low on silicon, on average, and 0.5 eV too high on germanium. Barriers for holes were 0.7 eV too high on average, and Al₂O₃'s and HfO₂'s on silicon 0.9 to 2.3 eV too high. Nine of the alloy channels weren't compared, SiGe among them. The channel's gap, which the barrier for electrons subtracts, is unchecked, as are the density, the permittivity and the bonds.", "properties": {}}, "known_limit": "Where our DFT code holds a lanthanide's 4f shell in the core, it uses pslibrary's PAW files with an added f projector. That projector was set by agreement with VASP, so a repeat in VASP isn't wholly independent.", "caveats": ["The potential feels no long-range field, and it sets where the ions near the interface end up, and so the interface's dipole. Melting eight pairs again in r²SCAN moved their mean barriers by up to 0.7 eV, and the standard errors leave that out.", "A stack has a gap if r²SCAN gives it over 0.3 eV at its one k-point. The others are averaged in, and the mean is unsound if they are the majority.", "The learned potential treated Dy as Y. DFT has Dy with its 4f shell in the core, so the edges leave out any 4f levels.", "By our own rule, a cell is partly crystallised if its cations' strongest Bragg peak is over half a perfect crystal's. Glassy ones have 0.15 to 0.4 of it, and some lie between.", "The hybrid's gaps of these glasses can miss those of real films by about 2 eV either way. Silica's is 9.9 eV against a measured 8.9 (Afanas'ev and Stesmans, 2000)."], "this_stack": {"electron_barrier_ev": 2.547, "hole_barrier_ev": 0.636, "r2scan_gap_at_one_k_point_ev": 2.256}, "mean_of_all_stacks": {"electron_barrier_ev": 2.645, "hole_barrier_ev": 0.539, "percent_with_a_gap": 100.0}, "partly_crystallised": false, "strongest_bragg_peak_of_the_cations": 0.266, "mean_atom_of_the_channel_faces": {"bonds_to_insulator_anions": 2.05, "bonds_to_insulator_cations": 0.0, "bonds_along_the_face": 0.0, "share_with_under_four_bonds": 0.0}, "largest_force_left_ev_angstrom": 0.039, "quench_ps": 13.8, "structure_from_learned_potential": {"lattice_angstrom": [[8.708, 4.354, 0.0], [-4.354, 8.708, 0.0], [0.0, 0.0, 28.829]], "sites_fractional": [["Si", 0.0192, 0.0209, 0.4591], ["Si", 0.3096, 0.1035, 0.4492], ["Si", 0.2287, 0.4106, 0.4574], ["Si", 0.5143, 0.5041, 0.4477], ["Si", 0.3929, 0.7964, 0.4477], ["Si", 0.6791, 0.8813, 0.4563], ["Si", 0.5855, 0.1928, 0.4496], ["Si", 0.8637, 0.2936, 0.458], ["Si", 0.7906, 0.5944, 0.448], ["Si", 0.0942, 0.7128, 0.4661], ["C", 0.2533, 0.2572, 0.4163], ["C", 0.3488, 0.9507, 0.4132], ["C", 0.4515, 0.6494, 0.4122], ["C", 0.5498, 0.3474, 0.413], ["C", 0.6485, 0.0409, 0.4171], ["C", 0.7445, 0.7487, 0.4145], ["C", 0.8423, 0.4409, 0.4153], ["C", 0.9484, 0.1564, 0.4194], ["C", 0.0463, 0.8568, 0.4225], ["C", 0.1507, 0.5536, 0.4217], ["Si", 0.0984, 0.2051, 0.379], ["Si", 0.195, 0.8999, 0.3783], ["Si", 0.2957, 0.5992, 0.3781], ["Si", 0.399, 0.3015, 0.3761], ["Si", 0.5004, 0.998, 0.3764], ["Si", 0.5996, 0.7004, 0.3753], ["Si", 0.6991, 0.397, 0.3757], ["Si", 0.8007, 0.0976, 0.3791], ["Si", 0.8999, 0.8027, 0.3798], ["Si", 0.0012, 0.4979, 0.3805], ["C", 0.15, 0.05, 0.3398], ["C", 0.45, 0.15, 0.3398], ["C", 0.35, 0.45, 0.3398], ["C", 0.65, 0.55, 0.3398], ["C", 0.55, 0.85, 0.3398], ["C", 0.85, 0.95, 0.3398], ["C", 0.75, 0.25, 0.3398], ["C", 0.05, 0.35, 0.3398], ["C", 0.95, 0.65, 0.3398], ["C", 0.25, 0.75, 0.3398], ["Si", 0.0, 0.0, 0.3021], ["Si", 0.3, 0.1, 0.3021], ["Si", 0.2, 0.4, 0.3021], ["Si", 0.5, 0.5, 0.3021], ["Si", 0.4, 0.8, 0.3021], ["Si", 0.7, 0.9, 0.3021], ["Si", 0.6, 0.2, 0.3021], ["Si", 0.9, 0.3, 0.3021], ["Si", 0.8, 0.6, 0.3021], ["Si", 0.1, 0.7, 0.3021], ["C", 0.25, 0.25, 0.2643], ["C", 0.35, 0.95, 0.2643], ["C", 0.45, 0.65, 0.2643], ["C", 0.55, 0.35, 0.2643], ["C", 0.65, 0.05, 0.2643], ["C", 0.75, 0.75, 0.2643], ["C", 0.85, 0.45, 0.2643], ["C", 0.95, 0.15, 0.2643], ["C", 0.05, 0.85, 0.2643], ["C", 0.15, 0.55, 0.2643], ["Si", 0.1, 0.2, 0.2265], ["Si", 0.2, 0.9, 0.2265], ["Si", 0.3, 0.6, 0.2265], ["Si", 0.4, 0.3, 0.2265], ["Si", 0.5, 1.0, 0.2265], ["Si", 0.6, 0.7, 0.2265], ["Si", 0.7, 0.4, 0.2265], ["Si", 0.8, 0.1, 0.2265], ["Si", 0.9, 0.8, 0.2265], ["Si", 1.0, 0.5, 0.2265], ["C", 0.15, 0.05, 0.1888], ["C", 0.45, 0.15, 0.1888], ["C", 0.35, 0.45, 0.1888], ["C", 0.65, 0.55, 0.1888], ["C", 0.55, 0.85, 0.1888], ["C", 0.85, 0.95, 0.1888], ["C", 0.75, 0.25, 0.1888], ["C", 0.05, 0.35, 0.1888], ["C", 0.95, 0.65, 0.1888], ["C", 0.25, 0.75, 0.1888], ["Si", 0.0, 0.0, 0.151], ["Si", 0.3, 0.1, 0.151], ["Si", 0.2, 0.4, 0.151], ["Si", 0.5, 0.5, 0.151], ["Si", 0.4, 0.8, 0.151], ["Si", 0.7, 0.9, 0.151], ["Si", 0.6, 0.2, 0.151], ["Si", 0.9, 0.3, 0.151], ["Si", 0.8, 0.6, 0.151], ["Si", 0.1, 0.7, 0.151], ["C", 0.25, 0.25, 0.1133], ["C", 0.35, 0.95, 0.1133], ["C", 0.45, 0.65, 0.1133], ["C", 0.55, 0.35, 0.1133], ["C", 0.65, 0.05, 0.1133], ["C", 0.75, 0.75, 0.1133], ["C", 0.85, 0.45, 0.1133], ["C", 0.95, 0.15, 0.1133], ["C", 0.05, 0.85, 0.1133], ["C", 0.15, 0.55, 0.1133], ["Si", 0.0997, 0.2007, 0.0716], ["Si", 0.1986, 0.9038, 0.0771], ["Si", 0.3025, 0.596, 0.0764], ["Si", 0.4, 0.2994, 0.0727], ["Si", 0.4996, 0.0009, 0.0771], ["Si", 0.5994, 0.6979, 0.0785], ["Si", 0.6983, 0.3978, 0.0746], ["Si", 0.8038, 0.102, 0.0745], ["Si", 0.9007, 0.8023, 0.0789], ["Si", 0.0011, 0.4958, 0.0755], ["C", 0.1497, 0.0463, 0.0341], ["C", 0.4479, 0.1436, 0.0352], ["C", 0.3553, 0.4517, 0.0324], ["C", 0.6457, 0.5528, 0.0393], ["C", 0.5524, 0.8477, 0.0426], ["C", 0.8556, 0.946, 0.0393], ["C", 0.7523, 0.2503, 0.0334], ["C", 0.0503, 0.3517, 0.03], ["C", 0.9501, 0.6537, 0.0433], ["C", 0.2502, 0.7505, 0.0432], ["Si", 0.0015, 0.9766, 0.997], ["Si", 0.3057, 0.0734, 0.9955], ["Si", 0.2009, 0.4265, 0.9934], ["Si", 0.505, 0.5272, 0.9944], ["Si", 0.4001, 0.7998, 0.0089], ["Si", 0.7043, 0.8876, 0.0072], ["Si", 0.6065, 0.1717, 0.9999], ["Si", 0.885, 0.33, 0.9896], ["Si", 0.7989, 0.6124, 0.009], ["Si", 0.0995, 0.7044, 0.0091], ["Y", 0.4556, 0.3337, 0.8968], ["O", 0.4468, 0.149, 0.479], ["Dy", 0.7026, 0.0911, 0.8987], ["O", 0.9439, 0.0452, 0.5081], ["Dy", 0.3612, 0.4484, 0.5638], ["O", 0.1373, 0.5781, 0.9751], ["Dy", 0.2432, 0.7891, 0.5752], ["O", 0.241, 0.7871, 0.6524], ["O", 0.4853, 0.1185, 0.8693], ["O", 0.8135, 0.6671, 0.5753], ["O", 0.7323, 0.0177, 0.5876], ["O", 0.6101, 0.6432, 0.8281], ["Dy", 0.5779, 0.1994, 0.7996], ["O", 0.9755, 0.2495, 0.7911], ["Dy", 0.0145, 0.6718, 0.7472], ["O", 0.2672, 0.7503, 0.4805], ["O", 0.6506, 0.5505, 0.4784], ["O", 0.8778, 0.507, 0.7748], ["Y", 0.0804, 0.1961, 0.5509], ["O", 0.101, 0.9922, 0.5897], ["Y", 0.7241, 0.9926, 0.6767], ["Y", 0.6453, 0.8706, 0.8048], ["O", 0.1606, 0.5624, 0.5864], ["Dy", 0.9017, 0.3259, 0.7241], ["O", 0.9311, 0.6238, 0.4757], ["O", 0.0655, 0.7534, 0.5233], ["Dy", 0.3713, 0.6539, 0.8127], ["Dy", 0.3264, 0.9504, 0.8773], ["O", 0.2767, 0.7289, 0.8794], ["O", 0.5889, 0.0144, 0.7443], ["O", 0.3786, 0.2115, 0.7618], ["Y", 0.4091, 0.1233, 0.6082], ["O", 0.91, 0.0947, 0.7104], ["O", 0.0876, 0.3724, 0.8624], ["O", 0.138, 0.0527, 0.8505], ["O", 0.7143, 0.2365, 0.482], ["Dy", 0.1988, 0.3473, 0.7903], ["O", 0.6596, 0.0196, 0.9769], ["O", 0.7712, 0.0532, 0.8243], ["O", 0.382, 0.4257, 0.8334], ["O", 0.6739, 0.312, 0.8609], ["O", 0.9042, 0.8571, 0.6488], ["O", 0.5249, 0.84, 0.4791], ["Dy", 0.9754, 0.5306, 0.5475], ["Y", 0.121, 0.5762, 0.8907], ["O", 0.1623, 0.5809, 0.7957], ["O", 0.6171, 0.187, 0.6512], ["O", 0.3628, 0.9248, 0.9748], ["O", 0.2393, 0.3817, 0.941], ["O", 0.7497, 0.7482, 0.9773], ["Dy", 0.5904, 0.8202, 0.5641], ["O", 0.6614, 0.3437, 0.7507], ["Dy", 0.0888, 0.1935, 0.9075], ["Y", 0.1368, 0.4207, 0.6478], ["O", 0.9555, 0.0478, 0.9505], ["O", 0.524, 0.2982, 0.5697], ["O", 0.1768, 0.0655, 0.4814], ["O", 0.3843, 0.4626, 0.4803], ["O", 0.58, 0.2371, 0.9513], ["O", 0.4392, 0.6574, 0.5797], ["O", 0.8935, 0.2818, 0.9363], ["Dy", 0.9738, 0.0324, 0.7864], ["O", 0.8426, 0.4895, 0.976], ["O", 0.2416, 0.2697, 0.5951], ["Dy", 0.7291, 0.2348, 0.5779], ["O", 0.6575, 0.8711, 0.8863], ["O", 0.413, 0.8894, 0.8115], ["O", 0.0587, 0.8295, 0.9759], ["O", 0.3598, 0.4562, 0.6558], ["O", 0.1242, 0.8993, 0.7458], ["O", 0.1718, 0.3795, 0.5089], ["Dy", 0.4363, 0.6692, 0.6654], ["O", 0.8051, 0.7782, 0.7553], ["O", 0.9636, 0.5494, 0.6836], ["O", 0.312, 0.0748, 0.6743], ["Dy", 0.9093, 0.887, 0.5647], ["O", 0.2735, 0.1305, 0.9445], ["O", 0.8988, 0.597, 0.8808], ["Dy", 0.0994, 0.9639, 0.6683], ["Dy", 0.6908, 0.6584, 0.8985], ["O", 0.9436, 0.3316, 0.5993], ["O", 0.7559, 0.866, 0.5047], ["Dy", 0.6694, 0.5778, 0.7558], ["O", 0.4391, 0.6733, 0.977], ["O", 0.4635, 0.6872, 0.7421], ["O", 0.9209, 0.3358, 0.5084], ["O", 0.6319, 0.5263, 0.6807], ["O", 0.4096, 0.9422, 0.5679], ["O", 0.124, 0.3464, 0.7183], ["Dy", 0.5023, 0.3256, 0.6947], ["Dy", 0.8702, 0.4011, 0.8404], ["O", 0.6122, 0.8089, 0.6454], ["Y", 0.7943, 0.6584, 0.6488], ["Y", 0.36, 0.9898, 0.7424], ["O", 0.5621, 0.4926, 0.943]]}, "structure_after_r2scan": {"lattice_angstrom": [[8.708, 4.354, 0.0], [-4.354, 8.708, 0.0], [0.0, 0.0, 28.829]], "sites_fractional": [["Si", 0.0196, 0.0202, 0.4584], ["Si", 0.311, 0.1039, 0.4486], ["Si", 0.2302, 0.4103, 0.4577], ["Si", 0.5151, 0.5044, 0.4472], ["Si", 0.3942, 0.7969, 0.4474], ["Si", 0.6805, 0.8815, 0.4564], ["Si", 0.5885, 0.194, 0.4491], ["Si", 0.867, 0.2948, 0.4567], ["Si", 0.7922, 0.5951, 0.4475], ["Si", 0.095, 0.7136, 0.4656], ["C", 0.2539, 0.2575, 0.416], ["C", 0.3496, 0.9508, 0.4128], ["C", 0.4523, 0.6498, 0.4118], ["C", 0.5505, 0.3481, 0.4125], ["C", 0.6494, 0.0408, 0.4167], ["C", 0.7453, 0.7494, 0.4142], ["C", 0.8434, 0.4421, 0.4144], ["C", 0.9494, 0.1559, 0.4186], ["C", 0.0469, 0.8571, 0.4219], ["C", 0.1513, 0.5526, 0.4215], ["Si", 0.0992, 0.2049, 0.3791], ["Si", 0.1954, 0.9002, 0.3786], ["Si", 0.2962, 0.5988, 0.3784], ["Si", 0.3995, 0.3019, 0.3763], ["Si", 0.5012, 0.9979, 0.3767], ["Si", 0.6002, 0.7008, 0.3755], ["Si", 0.6997, 0.3974, 0.3757], ["Si", 0.8013, 0.0976, 0.3792], ["Si", 0.9005, 0.8028, 0.3799], ["Si", 0.0019, 0.498, 0.3806], ["C", 0.15, 0.05, 0.3398], ["C", 0.45, 0.15, 0.3398], ["C", 0.35, 0.45, 0.3398], ["C", 0.65, 0.55, 0.3398], ["C", 0.55, 0.85, 0.3398], ["C", 0.85, 0.95, 0.3398], ["C", 0.75, 0.25, 0.3398], ["C", 0.05, 0.35, 0.3398], ["C", 0.95, 0.65, 0.3398], ["C", 0.25, 0.75, 0.3398], ["Si", 0.0, 0.0, 0.3021], ["Si", 0.3, 0.1, 0.3021], ["Si", 0.2, 0.4, 0.3021], ["Si", 0.5, 0.5, 0.3021], ["Si", 0.4, 0.8, 0.3021], ["Si", 0.7, 0.9, 0.3021], ["Si", 0.6, 0.2, 0.3021], ["Si", 0.9, 0.3, 0.3021], ["Si", 0.8, 0.6, 0.3021], ["Si", 0.1, 0.7, 0.3021], ["C", 0.25, 0.25, 0.2643], ["C", 0.35, 0.95, 0.2643], ["C", 0.45, 0.65, 0.2643], ["C", 0.55, 0.35, 0.2643], ["C", 0.65, 0.05, 0.2643], ["C", 0.75, 0.75, 0.2643], ["C", 0.85, 0.45, 0.2643], ["C", 0.95, 0.15, 0.2643], ["C", 0.05, 0.85, 0.2643], ["C", 0.15, 0.55, 0.2643], ["Si", 0.1, 0.2, 0.2265], ["Si", 0.2, 0.9, 0.2265], ["Si", 0.3, 0.6, 0.2265], ["Si", 0.4, 0.3, 0.2265], ["Si", 0.5, 1.0, 0.2265], ["Si", 0.6, 0.7, 0.2265], ["Si", 0.7, 0.4, 0.2265], ["Si", 0.8, 0.1, 0.2265], ["Si", 0.9, 0.8, 0.2265], ["Si", 1.0, 0.5, 0.2265], ["C", 0.15, 0.05, 0.1888], ["C", 0.45, 0.15, 0.1888], ["C", 0.35, 0.45, 0.1888], ["C", 0.65, 0.55, 0.1888], ["C", 0.55, 0.85, 0.1888], ["C", 0.85, 0.95, 0.1888], ["C", 0.75, 0.25, 0.1888], ["C", 0.05, 0.35, 0.1888], ["C", 0.95, 0.65, 0.1888], ["C", 0.25, 0.75, 0.1888], ["Si", 0.0, 0.0, 0.151], ["Si", 0.3, 0.1, 0.151], ["Si", 0.2, 0.4, 0.151], ["Si", 0.5, 0.5, 0.151], ["Si", 0.4, 0.8, 0.151], ["Si", 0.7, 0.9, 0.151], ["Si", 0.6, 0.2, 0.151], ["Si", 0.9, 0.3, 0.151], ["Si", 0.8, 0.6, 0.151], ["Si", 0.1, 0.7, 0.151], ["C", 0.25, 0.25, 0.1133], ["C", 0.35, 0.95, 0.1133], ["C", 0.45, 0.65, 0.1133], ["C", 0.55, 0.35, 0.1133], ["C", 0.65, 0.05, 0.1133], ["C", 0.75, 0.75, 0.1133], ["C", 0.85, 0.45, 0.1133], ["C", 0.95, 0.15, 0.1133], ["C", 0.05, 0.85, 0.1133], ["C", 0.15, 0.55, 0.1133], ["Si", 0.0997, 0.2005, 0.0713], ["Si", 0.1987, 0.9041, 0.0767], ["Si", 0.3025, 0.5966, 0.076], ["Si", 0.4002, 0.2989, 0.0725], ["Si", 0.4994, 0.001, 0.0766], ["Si", 0.5991, 0.6984, 0.0779], ["Si", 0.6982, 0.3982, 0.0741], ["Si", 0.8035, 0.102, 0.074], ["Si", 0.9006, 0.8029, 0.0784], ["Si", 0.0006, 0.4963, 0.0752], ["C", 0.15, 0.0465, 0.0337], ["C", 0.448, 0.1436, 0.0347], ["C", 0.3554, 0.4513, 0.0322], ["C", 0.6458, 0.5534, 0.0388], ["C", 0.5519, 0.8481, 0.042], ["C", 0.8555, 0.9465, 0.0386], ["C", 0.7513, 0.2509, 0.033], ["C", 0.0499, 0.3517, 0.0301], ["C", 0.9494, 0.654, 0.0431], ["C", 0.2505, 0.7513, 0.043], ["Si", 0.0022, 0.9777, 0.9958], ["Si", 0.3052, 0.0744, 0.9944], ["Si", 0.2002, 0.425, 0.9938], ["Si", 0.5046, 0.5274, 0.9939], ["Si", 0.3996, 0.8003, 0.008], ["Si", 0.7039, 0.8884, 0.0065], ["Si", 0.6058, 0.1729, 0.9989], ["Si", 0.8849, 0.3295, 0.9893], ["Si", 0.799, 0.6127, 0.0081], ["Si", 0.0989, 0.706, 0.0094], ["Y", 0.456, 0.3357, 0.8953], ["O", 0.4488, 0.1499, 0.4778], ["Dy", 0.6999, 0.0925, 0.8978], ["O", 0.946, 0.0408, 0.5077], ["Dy", 0.3629, 0.4468, 0.5645], ["O", 0.1387, 0.5782, 0.9763], ["Dy", 0.2439, 0.7865, 0.5762], ["O", 0.2392, 0.786, 0.653], ["O", 0.4849, 0.1203, 0.8675], ["O", 0.8169, 0.6657, 0.575], ["O", 0.7344, 0.0131, 0.5887], ["O", 0.6102, 0.6413, 0.8273], ["Dy", 0.5831, 0.1983, 0.7987], ["O", 0.9706, 0.2557, 0.791], ["Dy", 0.0167, 0.6785, 0.7408], ["O", 0.2671, 0.7503, 0.4791], ["O", 0.652, 0.5508, 0.4773], ["O", 0.8845, 0.5171, 0.773], ["Y", 0.0795, 0.1952, 0.5499], ["O", 0.1017, 0.9906, 0.5896], ["Y", 0.7262, 0.9819, 0.6805], ["Y", 0.642, 0.869, 0.8041], ["O", 0.1628, 0.56, 0.5861], ["Dy", 0.9008, 0.3277, 0.7232], ["O", 0.9328, 0.6253, 0.4749], ["O", 0.0679, 0.7505, 0.5233], ["Dy", 0.3667, 0.6537, 0.8103], ["Dy", 0.3228, 0.9536, 0.876], ["O", 0.2575, 0.7319, 0.8744], ["O", 0.587, 0.0162, 0.7449], ["O", 0.3842, 0.2201, 0.7606], ["Y", 0.4091, 0.1213, 0.6085], ["O", 0.9065, 0.0944, 0.7112], ["O", 0.0848, 0.3854, 0.8605], ["O", 0.1428, 0.065, 0.8478], ["O", 0.7185, 0.2388, 0.4803], ["Dy", 0.1976, 0.3503, 0.788], ["O", 0.6607, 0.0206, 0.976], ["O", 0.7703, 0.0514, 0.8235], ["O", 0.3739, 0.4326, 0.834], ["O", 0.6737, 0.3136, 0.86], ["O", 0.9094, 0.8505, 0.6503], ["O", 0.5259, 0.8404, 0.4785], ["Dy", 0.9782, 0.5287, 0.5468], ["Y", 0.1144, 0.579, 0.8957], ["O", 0.1805, 0.5749, 0.7774], ["O", 0.6219, 0.1833, 0.6535], ["O", 0.3611, 0.9248, 0.9739], ["O", 0.2329, 0.3815, 0.9406], ["O", 0.7489, 0.7484, 0.9765], ["Dy", 0.5919, 0.8201, 0.5646], ["O", 0.6658, 0.3477, 0.7513], ["Dy", 0.0903, 0.2015, 0.9063], ["Y", 0.1396, 0.4148, 0.6475], ["O", 0.9628, 0.0492, 0.9487], ["O", 0.5256, 0.2945, 0.5714], ["O", 0.1776, 0.0658, 0.4802], ["O", 0.386, 0.4633, 0.48], ["O", 0.5774, 0.2365, 0.9501], ["O", 0.4394, 0.6572, 0.5798], ["O", 0.894, 0.282, 0.9359], ["Dy", 0.9729, 0.0384, 0.7859], ["O", 0.844, 0.4897, 0.9753], ["O", 0.2422, 0.266, 0.5945], ["Dy", 0.7285, 0.2312, 0.586], ["O", 0.6518, 0.8717, 0.8857], ["O", 0.4117, 0.8895, 0.8113], ["O", 0.0569, 0.8283, 0.9753], ["O", 0.3629, 0.4539, 0.6545], ["O", 0.1238, 0.9054, 0.7449], ["O", 0.1773, 0.3783, 0.5095], ["Dy", 0.4368, 0.6692, 0.6655], ["O", 0.7968, 0.7816, 0.7491], ["O", 0.9644, 0.5406, 0.6818], ["O", 0.3159, 0.072, 0.6743], ["Dy", 0.9108, 0.8846, 0.5649], ["O", 0.2729, 0.1318, 0.9434], ["O", 0.8955, 0.604, 0.8803], ["Dy", 0.1011, 0.9682, 0.6682], ["Dy", 0.6866, 0.6601, 0.8983], ["O", 0.945, 0.3296, 0.5982], ["O", 0.7566, 0.8657, 0.5049], ["Dy", 0.6708, 0.5812, 0.7547], ["O", 0.4387, 0.6737, 0.976], ["O", 0.4709, 0.695, 0.7413], ["O", 0.9308, 0.3379, 0.5054], ["O", 0.6318, 0.5225, 0.68], ["O", 0.4103, 0.9409, 0.5683], ["O", 0.122, 0.3219, 0.7151], ["Dy", 0.5041, 0.3251, 0.6956], ["Dy", 0.8677, 0.4106, 0.8386], ["O", 0.6142, 0.8038, 0.6445], ["Y", 0.7947, 0.6547, 0.6481], ["Y", 0.3571, 0.9957, 0.7435], ["O", 0.56, 0.4921, 0.9423]]}, "definitions": "The barrier for holes is the channel's valence edge less the insulator's, and that for electrons is the insulator's conduction edge less the channel's. By our own rule, the glass's valence edge passes over one filled level for every 20 anions, which in oxides usually puts it 0.2 to 0.7 eV under the highest, and with nitrogen can put it further. Its conduction edge passes over up to as many empty levels that are spread over fewer than ten atoms.", "run_times": ["r²SCAN and HSE06 on the channel's crystal in our DFT code (8 atoms): 9 s on 16 vCPUs (AMD EPYC).", "melt, quench and vibrations of the glass with PET-MAD, 6 runs (100 atoms): 1,499 to 1,558 s each on 4 vCPUs (AMD EPYC).", "r²SCAN relaxation of the glass in our DFT code, 6 runs (100 atoms): 156 to 472 s each on 16 vCPUs (Intel Xeon).", "levels of the glass in our DFT code, once with HSE06 and twice with dielectric-dependent PBE0, 6 runs (100 atoms): 427 to 939 s each on 16 vCPUs (Intel Xeon).", "melt and quench of the insulator on the channel with PET-MAD, 10 runs (225 atoms): 623 to 1,046 s each on 16 vCPUs (AMD EPYC, Intel Xeon).", "r²SCAN relaxation of the stack in our DFT code, 10 runs (225 atoms): 120 to 270 s each on 16 vCPUs (AMD EPYC, Intel Xeon)."]}